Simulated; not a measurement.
{"series": "Hf adatoms at steps of Au", "what_changes": "the step", "about": "These values are gathered from the members' own records, and the series may have further members that aren't given here. A pair of members is compared in the methods that have both. The methods disagree on it if two put it in opposite orders, each by more than any stated margin, and it's otherwise too close to tell if one is within that margin. Signs are counted likewise. A percentage is null where the mean size is within the margin. Agreement between methods doesn't show that they're right.", "quantities": [{"quantity": "adsorption energy at the step's foot, in eV", "methods_and_checks": ["Plane-wave PAW in the DFT code. Sites and paths were searched on a learned potential that was corrected to each member's first method, and were converged in every semilocal one, while any hybrid's values are single points. The steps lie only four to six rows apart, and wider terraces weren't tried. That, the slab's thinness and its k-mesh can each move a small value by a large part of itself. An adsorption energy is from the clean slab and the free atom, and is negative where the atom binds. Against 26 measured adsorption energies of metal atoms, nearly all on metals, r²SCAN+rVV10's median error is 26% (0.53 eV; always guessing the measured median gives 15%), and it binds too strongly in 21. That misses our mark of 10%."], "members": [{"member": "a close-packed step of Au(100)", "note": "Its own record lists a doubt, and the adatom is only metastable on the surface.", "r²SCAN+rVV10": -6.489, "PBEsol": -6.948}, {"member": "an A step (with a square microfacet) of Au(111)", "note": "Its own record lists a doubt, and the adatom is only metastable on the surface.", "r²SCAN+rVV10": -6.534, "PBEsol": -6.93}], "agreement": {"margin": 0.02, "PBEsol against r²SCAN+rVV10": {"on_each_member's_sign": {"agree": 2, "disagree": 0}, "on_each_pair's_order": {"agree": 0, "disagree": 0, "too_close_to_tell": 1}, "mean_difference": -0.428, "mean_absolute_difference_as_percent_of_the_mean_size": 6.6, "mean_absolute_difference_in_changes_between_members_as_percent_of_their_mean_size": 140.0}}}]}